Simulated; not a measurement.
{"formula": "Ba2Pb", "space_group": "Pnma", "property": "refractive index and optical absorption", "method": {"name": "r²SCAN by independent particles, moved to HSE06's gap, without excitons, local fields, phonons or spin–orbit coupling", "program": "dft", "known_error": "In our tests on 54 crystals with direct gaps over 1.2 eV, it missed the refractive index measured below the gap by 3% on average, while Abbe numbers were about a quarter too high, and absorption near the edge was often only half the measured."}, "notes": ["If p, d or f levels of Pb form a band edge, spin–orbit coupling mixes them, which can brighten a weak or forbidden transition, though not one that parity forbids, and can shrink the spread between polarisations.", "The remaining notes are on the crystal's structure and ground state.", "The ground state's two gaps alone don't show whether spin–orbit coupling has inverted the bands.", "Without spin–orbit coupling, the gap in r²SCAN of a compound of Pb, Bi or Po can be far wider than the real one, as it is in PbTe and Bi₂Te₃."], "caution": "Some of these results are doubtful; see the notes after them.", "structure": {"cell": {"a": 8.855, "b": 5.741, "c": 10.702}, "sites": [["Ba", "4c", 0.0184, 0.25, 0.1791], ["Ba", "4c", 0.1547, 0.25, 0.5806], ["Pb", "4c", 0.2491, 0.25, 0.8995]], "relaxed_in": "r²SCAN", "starting_structure": "a calculated one from the Materials Project"}, "values": {"refractive_index_at_long_wavelengths": 4.17, "electronic_permittivity": 17.4, "refractive_index_at_589_nm": 3.0, "refractive_index_at_589_nm_by_polarisation": {"along a": 3.16, "along b": 3.01, "along c": 2.88}, "birefringence_at_long_wavelengths": 0.096, "birefringence_at_589_nm": 0.277, "abbe_number": null, "onset_of_direct_absorption_at_1_per_μm_eV": 0.41, "onset_above_band_gap_eV": 0.05, "onset_of_direct_absorption_at_10_per_μm_eV": 1.15, "direct_absorption_at_589_nm_per_μm": 60, "efficiency_of_an_ideal_solar_cell_0.5_μm_thick_by_direct_absorption_percent": 7.5}, "ground_state": {"method": "r²SCAN", "program": "dft", "energy_above_hull_meV_per_atom": 0, "magnetic_order": "none"}, "notes_on_the_results": {"notes": ["Every transition is moved up by 0.10 eV, which makes the least direct gap 0.36 eV, as in HSE06. That is also its band gap.", "The transition across r²SCAN's least direct gap, at Γ, is weak: its Kane energy 2|p|²/m is 0.78 eV, as a mean over polarisations (0.00 along a, 2.3 along b and 0.00 along c). The first transition at that point whose mean Kane energy is 1 eV or more lies 0.53 eV higher.", "Some polarisation reaches 1 per μm at 0.37 eV, and at 0.79 eV all of them do, a spread of 0.42 eV. By axis, it is first reached at 0.72 eV along a, 0.37 eV along b and 0.79 eV along c.", "Up to 7 eV, the mean ε₂, smoothed, has a peak of 23 at 1.7 eV.", "Light of 589 nm lies above the direct gap, so the index there is the real part of a complex one, which we haven't tested and which can change fast with the wavelength. The mean index doesn't rise from 656 nm to 486, where it is 3.74 and 2.68, so it has no Abbe number.", "Sunlight (AM1.5G) offers 67.4 mA/cm² above the band gap of 0.36 eV, of which a film 500 nm thick on a mirror, with no reflection at its front, absorbs 64.8. With only the radiative loss of a perfect absorber with that gap, a film's efficiency would be 7.5%.", "Spin–orbit coupling, which is left out, narrows the least direct gap by 0.10 eV, and may move the onsets by as much.", "Spin–orbit coupling may invert these bands, which would make this spectrum's edge false.", "The onsets share the error of HSE06's gap. In our tests on 27 semiconductors to which it gave under 1 eV, HSE06 missed the measured gap by 0.2 eV on average."]}, "run_times": {"this_property": ["HSE06 single point with band energies, 3 runs (12 atoms, 45 k-points): from 37 s (bands at 7 k-points) to 62 s (bands at 9 k-points) on 32 vCPUs (AMD EPYC), summing to 2.4 min.", "r²SCAN single point with independent-particle optics, 2 runs (12 atoms, 60 k-points): 48 s (1 k-point for the optics, 58 empty bands) and 19 min (129 empty bands) on 4 vCPUs (AMD EPYC).", "Together these used 2.5 vCPU-hours."]}}